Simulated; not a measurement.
{"material": "amorphous Al₇₅Si₁₈Y₇ oxide", "family": "silicate glasses and oxynitrides", "design": {"base": "Al", "second": "Si", "second_percent": 18, "third": "Y", "third_percent": 7, "fourth": null, "fourth_percent": 0, "nitrogen": 0}, "nominal_atomic_percent": {"Al": 28.96, "O": 61.39, "Si": 6.95, "Y": 2.7}, "method": "One cell of this glass, which learned potentials quenched from the melt and DFT then relaxed. One cell's values scatter about the glass's. Springs kept the hot anions from pairing. So fast a quench leaves more disorder than a real glass has, and the composition may really crystallise or unmix. VASP then calculated the cells in r²SCAN+rVV10 at one k-point, without spin. A cell counts as relaxed if no force is over 0.15 eV/Å. A learned potential proposes how the ions follow a strain or a field, and directions in which it slides are pinned. That can leave one cell's modulus a fifth too high. The moduli are Voigt's averages, an upper bound. Neighbours are counted within 1.32 times the cation's usual distance to its three nearest anions, and their means are over the cations. The mean bond length averages each kind of bond's median. The formation energy is from the elements' crystals and molecules, whose runs had their own cutoff and k-meshes, with no correction. The electrons' responses are plain r²SCAN's. The spectrum is of independent electrons on a finer mesh, with the empty bands raised by HSE06's shift. Tauc's line is fitted where α is 30,000 to 200,000 per cm, and no gap is given where it ends well below the cells' lowest transitions. The index is at 633 nm, from ε∞ in a finite field, with that spectrum's dispersion.", "check_against_measurements": {"summary": "Against measurements on dense films and bulk glasses of oxides and oxynitrides, this method's mean error, and its root-mean-square error in a change, were: density 1% low and 5% (45 cases); Young's modulus 18% low and 21% (29 cases); index 1% high and 3% (34 cases); dielectric constant κ 3% low and 37% (76 cases); Tauc gap 13% low and 23% (31 cases, and 1 with no value). Over amorphous materials of all sorts, they were 1% high and 2% for 50 bond lengths, and 1% high and 13% for 53 coordination numbers. No formation energy or thermal conductivity was compared.", "properties": {"density": {"bar": "met", "least_change_taken_as_resolved": "12%"}, "Young's modulus": {"bar": "missed, with an error in a change of 21% (23% among films), against a bar of 11% and 64% for predicting no change", "least_change_taken_as_resolved": "26%"}, "refractive index": {"bar": "missed, with an error in a change of 4.1% among films, against a bar of 3.5% and 19% for predicting no change", "least_change_taken_as_resolved": "7%"}, "dielectric constant κ": {"bar": "missed, with an error in a change of 37% (45% among films), against a bar of 15% and 90% for predicting no change", "least_change_taken_as_resolved": "45%"}, "Tauc gap": {"bar": "missed, with an error in a change of 23%, against a bar of 9% and 39% for predicting no change", "least_change_taken_as_resolved": "26%"}, "mean bond length": {"bar": "missed, with an error in a change of 2.7% among films, against a bar of 2% and 22% for predicting no change", "least_change_taken_as_resolved": "4%"}, "mean coordination number": {"bar": "missed, with an error in a change of 13% (15% among films), against a bar of 10% and 69% for predicting no change", "least_change_taken_as_resolved": "17%"}}}, "atoms_in_the_cell": {"Al": 29, "O": 62, "Si": 7, "Y": 3}, "density_g_per_cm3": 3.252, "youngs_modulus_gpa": 149.569, "mean_coordination": 4.692, "mean_bond_length_angstrom": 1.846, "formation_energy_ev_per_atom": -3.229, "static_dielectric_constant": 8.185, "refractive_index": 1.676, "tauc_gap_ev": 5.938, "bulk_modulus_gpa": 109.317, "shear_modulus_gpa": 58.794, "electronic_dielectric_constant": 2.767, "hse06_gap_between_levels_at_gamma_ev": 5.487, "failures": [], "structure_from_the_learned_potential": {"cubic_cell_side_angstrom": 10.46, "positions_angstrom": {"Al": [[2.14, 8.002, 6.357], [1.287, 3.364, 2.929], [6.165, 6.383, 6.514], [8.898, 6.633, 2.937], [6.934, 2.267, 8.483], [8.526, 3.228, 3.525], [1.912, 7.616, 9.44], [0.914, 2.854, 10.253], [9.899, 5.597, 10.37], [10.354, 4.656, 4.969], [8.801, 7.416, 5.896], [4.966, 4.321, 7.894], [2.2, 3.1, 7.227], [2.766, 4.873, 5.291], [8.909, 2.099, 6.099], [3.799, 1.261, 5.946], [5.745, 3.971, 2.102], [5.087, 7.396, 9.261], [8.36, 4.893, 7.574], [7.465, 7.716, 1.044], [3.484, 9.547, 3.298], [6.209, 5.081, 10.202], [0.103, 8.84, 2.394], [4.697, 7.073, 2.027], [6.601, 0.881, 5.433], [0.53, 5.762, 7.39], [1.873, 6.897, 3.397], [6.394, 8.228, 3.996], [3.993, 1.529, 9.105]], "O": [[8.029, 1.808, 4.566], [5.246, 6.126, 7.921], [10.162, 6.298, 5.865], [0.995, 6.384, 10.354], [4.661, 8.288, 0.574], [1.518, 4.848, 3.895], [5.079, 5.385, 1.36], [7.065, 3.954, 0.845], [3.07, 2.022, 0.12], [3.307, 0.116, 4.666], [0.155, 7.133, 3.06], [5.784, 7.936, 5.767], [6.747, 9.597, 1.018], [8.745, 6.275, 1.059], [1.43, 7.184, 7.763], [4.228, 4.537, 4.263], [4.988, 0.33, 9.859], [1.02, 9.346, 6.092], [6.609, 6.809, 10.114], [8.65, 8.424, 2.251], [1.327, 3.813, 1.251], [7.157, 4.14, 8.616], [9.095, 4.925, 3.624], [9.699, 5.498, 8.558], [7.923, 7.263, 4.414], [3.437, 6.825, 9.541], [9.069, 3.833, 6.306], [7.804, 1.813, 9.918], [8.911, 9.056, 6.398], [7.513, 1.528, 6.997], [4.758, 2.587, 2.046], [5.238, 2.469, 8.208], [1.167, 4.444, 6.376], [10.205, 0.992, 6.405], [2.483, 6.757, 5.133], [5.755, 8.7, 8.305], [5.289, 2.2, 5.215], [6.76, 10.003, 4.197], [7.813, 6.446, 6.993], [6.096, 4.607, 6.112], [8.551, 2.307, 1.981], [4.637, 8.289, 3.407], [3.542, 8.722, 6.962], [9.627, 3.739, 10.447], [6.478, 7.186, 2.438], [2.398, 2.407, 5.514], [2.255, 1.845, 2.693], [1.905, 8.841, 3.058], [1.624, 3.642, 8.864], [3.536, 4.288, 6.875], [10.174, 9.822, 8.536], [1.975, 9.341, 9.665], [0.488, 1.214, 10.19], [4.695, 4.388, 9.643], [3.001, 1.459, 7.649], [5.286, 0.094, 6.416], [6.652, 3.838, 3.613], [4.108, 0.086, 1.833], [10.382, 2.863, 4.042], [10.377, 9.337, 0.717], [3.007, 6.483, 2.143], [10.114, 10.298, 3.322]], "Si": [[5.517, 3.78, 4.832], [0.561, 10.094, 9.926], [8.308, 2.915, 0.492], [3.511, 1.685, 1.651], [5.183, 9.816, 0.627], [5.088, 9.01, 6.896], [10.169, 9.874, 6.941]], "Y": [[1.162, 0.719, 4.559], [2.936, 5.117, 0.315], [8.149, 0.107, 2.582]]}}, "structure_relaxed_by_dft": {"cubic_cell_side_angstrom": 10.454, "positions_angstrom": {"Al": [[2.132, 7.996, 6.352], [1.286, 3.359, 2.933], [6.167, 6.38, 6.507], [8.881, 6.623, 2.938], [6.927, 2.256, 8.477], [8.521, 3.229, 3.524], [1.918, 7.615, 9.437], [0.957, 2.842, 10.242], [9.901, 5.587, 10.368], [10.347, 4.661, 4.971], [8.798, 7.412, 5.896], [4.962, 4.318, 7.887], [2.197, 3.104, 7.212], [2.767, 4.868, 5.282], [8.905, 2.102, 6.102], [3.804, 1.268, 5.933], [5.733, 3.971, 2.084], [5.093, 7.4, 9.255], [8.356, 4.894, 7.575], [7.464, 7.706, 1.04], [3.475, 9.537, 3.303], [6.212, 5.073, 10.181], [0.099, 8.827, 2.418], [4.697, 7.072, 2.028], [6.606, 0.878, 5.426], [0.54, 5.747, 7.4], [1.865, 6.873, 3.402], [6.393, 8.225, 3.994], [3.988, 1.534, 9.087]], "O": [[8.026, 1.814, 4.569], [5.263, 6.119, 7.926], [10.157, 6.294, 5.877], [0.994, 6.391, 10.353], [4.663, 8.286, 0.579], [1.508, 4.854, 3.889], [5.083, 5.392, 1.35], [7.056, 3.942, 0.835], [3.023, 2.0, 0.1], [3.306, 0.12, 4.663], [0.147, 7.124, 3.081], [5.778, 7.933, 5.765], [6.744, 9.595, 1.033], [8.743, 6.258, 1.063], [1.439, 7.172, 7.762], [4.22, 4.527, 4.24], [4.985, 0.357, 9.871], [1.006, 9.334, 6.094], [6.607, 6.804, 10.114], [8.65, 8.41, 2.248], [1.342, 3.806, 1.254], [7.15, 4.131, 8.607], [9.083, 4.923, 3.63], [9.693, 5.49, 8.56], [7.916, 7.253, 4.418], [3.447, 6.832, 9.536], [9.065, 3.838, 6.306], [7.804, 1.81, 9.908], [8.888, 9.059, 6.387], [7.508, 1.519, 6.989], [4.736, 2.589, 2.004], [5.234, 2.468, 8.186], [1.17, 4.444, 6.366], [10.198, 0.996, 6.427], [2.489, 6.751, 5.134], [5.745, 8.712, 8.303], [5.295, 2.2, 5.211], [6.761, 10.002, 4.185], [7.812, 6.447, 6.995], [6.093, 4.611, 6.096], [8.554, 2.309, 1.983], [4.639, 8.289, 3.405], [3.533, 8.725, 6.95], [9.636, 3.739, 10.45], [6.478, 7.178, 2.44], [2.409, 2.423, 5.492], [2.238, 1.831, 2.686], [1.897, 8.828, 3.062], [1.628, 3.655, 8.845], [3.541, 4.291, 6.859], [10.159, 9.766, 8.543], [1.975, 9.341, 9.669], [0.456, 1.225, 10.134], [4.69, 4.369, 9.637], [3.002, 1.463, 7.631], [5.285, 0.097, 6.402], [6.643, 3.817, 3.592], [4.087, 0.082, 1.831], [10.376, 2.865, 4.047], [10.381, 9.377, 0.757], [3.008, 6.482, 2.146], [10.096, 10.272, 3.364]], "Si": [[5.513, 3.777, 4.819], [0.554, 10.091, 9.924], [8.315, 2.914, 0.489], [3.484, 1.676, 1.635], [5.179, 9.816, 0.633], [5.081, 9.01, 6.888], [10.153, 9.867, 6.945]], "Y": [[1.157, 0.719, 4.567], [2.945, 5.125, 0.323], [8.159, 0.109, 2.573]]}}, "run_times": ["melt and quench on the learned potential PET-MAD-S 1.6 (with VASP's single points, to correct its pressure), 6 runs (101 atoms): 5,600 to 7,130 s each on 4 vCPUs (AMD EPYC).", "r²SCAN+rVV10 relaxation in VASP, 6 runs (101 atoms): 239 to 402 s each on 16 vCPUs (AMD EPYC).", "r²SCAN response to a field in VASP, 4 runs (101 atoms): 560 to 1,079 s each on 16 vCPUs (AMD EPYC, Intel Xeon).", "r²SCAN+rVV10 force constants in VASP, 4 runs (101 atoms): 417 to 732 s each on 16 vCPUs (AMD EPYC, Intel Xeon).", "r²SCAN+rVV10 elastic constants in VASP, 6 runs (101 atoms): 600 to 984 s each on 16 vCPUs (AMD EPYC, Intel Xeon).", "HSE06 levels in VASP, 4 runs (101 atoms): 125 to 192 s each on 16 vCPUs (AMD EPYC, Intel Xeon).", "r²SCAN optical spectrum in VASP, 4 runs (101 atoms): 335 to 570 s each on 16 vCPUs (AMD EPYC, Intel Xeon)."]}